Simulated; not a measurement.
{"formula": "Sr2Ag3In4Al", "space_group": "P-4m2", "property": "Bader charges", "method": {"name": "r²SCAN, with Bader's analysis of the density", "program": "our DFT code", "known_error": "In our tests on over 100 crystals, our DFT code's and VASP's mean charges of an element differed by 0.01 e in the median, and by about 0.3 e at most, in perchlorates, where our DFT code's match a calculation with all the electrons."}, "notes": ["Sites are numbered by element in the order of the structure's list, and are given only where an element's atoms differ by 0.05 e or more.", "A Bader charge is not an oxidation state: in a salt it's usually smaller, and in an alloy it also counts how the atoms share the space.", "Our own script averages the atoms' charges, and gives any maximum of the density on a bond between two like atoms of a non-metal or metalloid to those atoms.", "Electrons between the atoms, as in an electride, count as an atom's unless the density has a maximum there."], "values": {"mean_charges_e": {"Sr": 1.41, "Ag": -0.72, "In": -0.28, "Al": 0.46}, "charges_of_unlike_sites_e": {"Ag1": -0.57, "Ag2": -0.79, "In1": 0.0, "In2": 0.01, "In3": -0.57}, "mean_basin_volumes_Å3": {"Sr": 21.0, "Ag": 26.5, "In": 27.8, "Al": 19.4}}, "structure": {"cell": {"a": 4.585, "c": 11.988}, "sites": [["Sr", "2g", 0, 0.5, 0.2483], ["Ag", "1a", 0, 0, 0], ["Ag", "2g", 0, 0.5, 0.6393], ["In", "1c", 0.5, 0.5, 0.5], ["In", "1d", 0, 0, 0.5], ["In", "2g", 0, 0.5, 0.8672], ["Al", "1b", 0.5, 0.5, 0]], "relaxed_in": "r²SCAN", "starting_structure": "a calculated one from the Alexandria database"}, "ground_state": {"method": "r²SCAN", "program": "our DFT code", "energy_above_hull_meV_per_atom": 53, "magnetic_order": "none"}, "run_times": {"this_property": ["Our DFT code, r²SCAN single point with Bader charges (10 atoms, 384 k-points): 40 s on 4 vCPUs (AMD EPYC)."]}}